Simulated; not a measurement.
{"formula": "C12H18N4", "space_group": "P2_1/c", "property": "effective masses", "method": {"name": "r²SCAN+rVV10 without spin–orbit coupling or phonons, as the bare bands' conductivity masses, averaged over each edge's carriers at 300 K", "program": "The DFT code and BoltzTraP2 26.3.1"}, "notes": ["A carrier's mass is the harmonic mean over directions.", "The distance to the next band is the least at one k-point, among the states within 0.1 eV of the edge.", "Values are capped at 50 mₑ. A heavier mass is only rough, and the interpolation's noise can make it far too light.", "Coordinates of k are in the reciprocal axes of the conventional cell.", "The remaining notes are on the crystal's structure and ground state.", "In a crystal of molecules, the gap in r²SCAN+rVV10 was typically 35 to 45% narrower than by G₀W₀ in our tests."], "structure": {"cell": {"a": 7.626, "b": 7.283, "c": 11.029, "beta": 111.38}, "sites": [["C", "4e", 0.04, 0.0609, 0.0549], ["C", "4e", 0.0431, 0.2158, 0.6994], ["C", "4e", 0.2224, 0.0772, 0.1461], ["C", "4e", 0.2231, 0.2163, 0.2356], ["C", "4e", 0.2689, 0.5875, 0.0416], ["C", "4e", 0.3711, 0.7101, 0.4035], ["H", "4e", -0.0166, 0.109, 0.7402], ["H", "4e", 0.181, 0.5846, 0.1004], ["H", "4e", 0.2246, 0.4762, 0.9694], ["H", "4e", 0.3429, 0.238, 0.8178], ["H", "4e", 0.3388, -0.0061, 0.1465], ["H", "4e", 0.3355, 0.6917, 0.8224], ["H", "4e", 0.3539, 0.571, 0.3643], ["H", "4e", 0.4148, 0.5638, 0.1052], ["H", "4e", 0.5183, 0.7299, 0.4654], ["N", "4e", 0.0666, 0.6896, 0.4096], ["N", "4e", 0.2554, 0.731, 0.4825]], "relaxed_in": "r²SCAN+rVV10", "starting_structure": "a measured one from the Crystallography Open Database"}, "values": {"electron_mass_mₑ": 5.2, "electron_masses_by_direction_mₑ": {"at 2° from a": 2.9, "along b": 4.7, "at 2° from the normal to the ab plane": "over 50"}, "electron_density_of_states_mass_mₑ": 7.5, "effective_density_of_conduction_states_at_300_K_per_cm3": 5.2e+20, "conduction_bottom_at": "zone-boundary point k = (0.5, 0.5, 0)", "distance_to_the_next_conduction_band_eV": 0.0, "hole_mass_mₑ": 8.0, "hole_masses_by_direction_mₑ": {"along c": 4.3, "along b": 7.0, "normal to the bc plane": "over 50"}, "hole_density_of_states_mass_mₑ": 9.1, "effective_density_of_valence_states_at_300_K_per_cm3": 6.9e+20, "valence_top_at": "Γ", "distance_to_the_next_valence_band_eV": 0.0}, "ground_state": {"method": "r²SCAN+rVV10", "program": "dft", "energy_above_hull_meV_per_atom": 236, "magnetic_order": "none"}, "notes_on_the_results": {"notes": ["Electrons, whose edge lies at the zone-boundary point k = (0.5, 0.5, 0): 2.93 mₑ at 2° from a, 4.74 along b and 51 at 2° from the normal to the ab plane, with a harmonic mean of 5.25. Their density-of-states mass, with all bands and valleys, is 7.52 mₑ. Two bands meet at the edge, to within 5 meV.", "Holes, whose edge lies at Γ: 4.33 mₑ along c, 6.99 along b and over 430 normal to the bc plane, with a harmonic mean of 7.98. Their density-of-states mass, with all bands and valleys, is 9.08 mₑ. At the edge's own wavevector, the next band lies 0.21 eV lower. Among the states within 0.1 eV of the edge, that vertical distance falls to zero."], "on_the_method": {"known_error": "We have no test on crystals of molecules or on bands as narrow as its electrons' and holes', whose masses depend strongly on the functional, and whose real carriers often hop as small polarons."}}, "run_times": {"this_property": ["r²SCAN+rVV10 single point with band energies, 6 runs (68 atoms, 18 k-points): from 8 s (bands at 2 k-points) to 47 s (bands at 320 k-points) on 16 vCPUs (AMD EPYC), summing to 2.9 min.", "BoltzTraP2, band interpolation and Boltzmann transport (68 atoms, 4 bands, 422 irreducible k-points): 3 s on 4 vCPUs (Intel Xeon).", "Together these used 47 vCPU-minutes."]}}